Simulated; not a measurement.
{"formula": "Co2Pt", "space_group": "Cmcm", "property": "magnetic moments under pressure", "method": {"name": "r²SCAN, from cells of slightly less and more volume with the shape and atoms relaxed, at 0 K", "program": "dft", "known_error": "In our tests of r²SCAN on three strongly magnetic metals, the net moment's fall with pressure was within 12% of the measured one in two of them, but three times too small in YFe₂, and in 29 crystals whose d ln m/d ln V was 1 or more, another meta-GGA found no magnetic order in half, and typically differed by a factor of two in the rest."}, "notes": ["The values leave out spin–orbit coupling.", "The remaining notes are on the crystal's structure and ground state.", "r²SCAN puts the magnetic metals Cr, Fe and Co too low in energy beside many of their compounds, so one that has been made can seem unstable, most of all where that element is among its competing phases.", "r²SCAN can give a metal moments that are too large, or that the real one lacks, and can choose the wrong order."], "structure": {"cell": {"a": 7.995, "b": 4.482, "c": 4.162}, "sites": [["Co", "8g", 0.1761, 0.1665, 0.25], ["Pt", "4c", 0, 0.6843, 0.25]], "relaxed_in": "r²SCAN", "starting_structure": "a calculated one from the Alexandria database"}, "values": {"log_moment_slope_with_log_volume": 0.46, "hydrostatic_bulk_modulus_GPa": 230}, "ground_state": {"method": "r²SCAN", "program": "dft", "energy_above_hull_meV_per_atom": 40, "magnetic_order": "ferromagnetic"}, "notes_on_the_results": {"notes": ["With 2% less and more volume (steps of 0.02 in ln V), and the shape and atoms relaxed, in the same magnetic order, the pressure changes by +4.83 and −4.35 GPa, which is a bulk modulus of 230 GPa. Each 1% of volume changes a by 0.32%, b by 0.37% and c by 0.30%.", "The integral of the spin density's size, which is 1.63 μB per atom, changes by −0.91% when squeezed and by +0.91% when stretched, so d ln m/d ln V is 0.46. The net moment changes by −0.031 and +0.033 μB per formula unit."]}, "run_times": {"this_property": ["r²SCAN relaxation in a fixed cell, 6 runs (6 atoms, 1,152 k-points, spin-polarised): from 18 s (1 step) to 34 s (4 steps) on 16 vCPUs (AMD EPYC), summing to 2.5 min."]}}